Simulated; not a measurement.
{"material": "CuZn(110) on MoN(10−10) (δ-MoN structure)", "family": "metal films on conducting carbides and nitrides", "design": {"metal": "CuZn(110)", "substrate": "MoN(10-10)"}, "interface": "CuZn(110) on MoN(10−10) (δ-MoN structure)", "metal_structure": "caesium chloride", "model": "A clean film on a clean face, at 0 K. It is strained to a common cell with at least six of its atoms to a layer, and never to a smaller one or a multiple of that, even where the two lattices match, so it usually meets the face at many different sites. The work of adhesion is the work to part them, or twice the metal's surface energy if that is less. The contact angle follows from it by the Young–Dupré equation.", "method": "r²SCAN+rVV10 with PAW at 450 eV, in the DFT code. The learned potential PET-MAD searched for the face's reconstruction and the film's placing, and DFT relaxed the lowest that it found, with the ceramic's lower half held and the film's outer layers rigid. There is no dipole correction. Each material's crystal and surface energy, and an insulator's band edges, were calculated once beforehand, and aren't among this design's timed runs.", "check_against_measurements": {"summary": "The work of adhesion was compared with published wetting, mostly read at second hand (Samsonov 1980, Xiao 1996, Nicholas 1998, Frage 2002, and others). Nearly all is of liquid drops, whose works were divided by 0.78, the median ratio of the liquids' measured tensions to the calculated surface energies. Only six pairs on these crystals were scored, too few for a verdict. Changes between Ag, Cu, Co and Ni on TiN were 0.89 J/m² off, against 1.68 for predicting none. The one change of substrate was 2.7 J/m² off, against a single doubtful angle for Co on ZrN, so the least change is supported only for a change of metal. On TiN and TiC, Ag, Cu, Co and Sn came out 0.5 to 1.2 J/m² too high. Pairs that reacted in the laboratory or were disputed were left out, though some are allowed here, such as Co on TiC. The angle was not scored, and the height is unchecked. Those six are all on the rock salt structure. Two that were found later, Cu on Mo₂C and Ag on Ti₂SnC, were missed by 0.1 and 0.2 J/m². The second was calculated to wet fully, so its value is just twice silver's surface energy. The other structures are unchecked, as are films of Sb, Bi and compounds.", "properties": {"work of adhesion": {"bar": "missed, with an error in a change of 1.30 J/m² where at most 0.45 was allowed, on 4 independent changes where 8 were needed", "least_change_taken_as_resolved": "1.5 J/m²"}}}, "warnings": ["The film is perfectly ordered, and none of its elements is let gather at a face. Its contact angle is only formal."], "work_of_adhesion_J_per_m2": 1.82, "work_to_part_J_per_m2": 1.82, "work_to_part_before_sides_relax_J_per_m2": 2.09, "work_to_part_by_PET_MAD_J_per_m2": 1.43, "given_back_as_sides_relax_J_per_m2": {"film": 0.14, "ceramic": 0.12}, "contact_angle_degrees": 83, "metal_surface_energy_J_per_m2": 1.61, "ceramic_surface_energy_mean_of_both_faces_J_per_m2": 2.47, "first_layer_above_highest_ceramic_atom_angstrom": 1.74, "first_layer_to_nearest_ceramic_atom": {"Cu–N": {"least_angstrom": 1.95, "mean_angstrom": 2.19, "film_atoms": 8, "film_atoms_near_the_least": 6, "near_means_within_angstrom": 0.35}, "Cu–Mo": {"least_angstrom": 2.95, "mean_angstrom": 3.02, "film_atoms": 8, "film_atoms_near_the_least": 8, "near_means_within_angstrom": 0.35}, "Zn–N": {"least_angstrom": 2.21, "mean_angstrom": 2.6, "film_atoms": 8, "film_atoms_near_the_least": 4, "near_means_within_angstrom": 0.35}, "Zn–Mo": {"least_angstrom": 2.83, "mean_angstrom": 2.89, "film_atoms": 8, "film_atoms_near_the_least": 8, "near_means_within_angstrom": 0.35}}, "in_the_top_angstrom_of_a_cell_of_the_bare_face": "3 N and 4 Mo", "area_angstrom2": 96.7, "film_principal_strains": [0.0273, -0.0153], "angle_as_laid_between_film_shortest_in_plane_bond_and_face_shortest_repeat_degrees": 34.1, "k_mesh": [5, 2, 1], "crystals": ["MoN is indexed in P63mc, with a = 5.723 Å, c = 5.630 Å, as DFT relaxed it. It started from the Crystallography Open Database's entry 1532798, which PET-MAD relaxed first.", "CuZn is indexed in Pm-3m, with a = 2.906 Å, as DFT relaxed it. It started from the Crystallography Open Database's entry 9008814, which PET-MAD relaxed first."], "structure_relaxed_by_PET_MAD": {"cell_angstrom": [[-5.723, 0.0, 0.0], [0.0, -16.89, 0.0], [0.0, 0.0, 27.822]], "elements": ["N", "N", "N", "N", "N", "N", "Mo", "Mo", "Mo", "Mo", "Mo", "Mo", "Mo", "Mo", "Mo", "Mo", "Mo", "Mo", "N", "N", "N", "N", "N", "N", "N", "N", "N", "N", "N", "N", "Mo", "Mo", "Mo", "Mo", "Mo", "Mo", "Mo", "Mo", "Mo", "Mo", "Mo", "Mo", "N", "N", "N", "N", "N", "N", "N", "N", "N", "N", "N", "N", "Mo", "Mo", "Mo", "Mo", "Mo", "Mo", "Mo", "Mo", "Mo", "Mo", "Mo", "Mo", "N", "N", "N", "N", "N", "N", "N", "N", "N", "N", "N", "N", "Mo", "Mo", "Mo", "Mo", "Mo", "Mo", "Mo", "Mo", "Mo", "Mo", "Mo", "Mo", "N", "N", "N", "N", "N", "N", "Zn", "Zn", "Zn", "Zn", "Zn", "Zn", "Zn", "Zn", "Cu", "Cu", "Cu", "Cu", "Cu", "Cu", "Cu", "Cu", "Zn", "Zn", "Zn", "Zn", "Zn", "Zn", "Zn", "Zn", "Cu", "Cu", "Cu", "Cu", "Cu", "Cu", "Cu", "Cu", "Zn", "Zn", "Zn", "Zn", "Zn", "Zn", "Zn", "Zn", "Cu", "Cu", "Cu", "Cu", "Cu", "Cu", "Cu", "Cu", "Zn", "Zn", "Zn", "Zn", "Zn", "Zn", "Zn", "Zn", "Cu", "Cu", "Cu", "Cu", "Cu", "Cu", "Cu", "Cu"], "positions_angstrom": [[-4.288, -7.074, 5.59], [-4.288, -1.444, 5.59], [-4.288, -12.704, 5.59], [-1.424, -7.064, 5.5], [-1.424, -1.434, 5.5], [-1.424, -12.694, 5.5], [-2.812, -8.435, 6.243], [-2.812, -2.805, 6.243], [-2.812, -14.065, 6.243], [-0.028, -5.687, 6.238], [-0.028, -0.058, 6.238], [-0.028, -11.317, 6.238], [-0.038, -8.437, 6.262], [-0.038, -2.807, 6.262], [-0.038, -14.067, 6.262], [-2.816, -11.312, 6.24], [-2.816, -5.682, 6.24], [-2.816, -0.052, 6.24], [-1.422, -9.876, 5.604], [-1.422, -4.246, 5.604], [-1.422, -15.506, 5.604], [-4.288, -9.869, 6.772], [-4.288, -4.239, 6.772], [-4.288, -15.499, 6.772], [-0.004, -7.012, 7.83], [-0.004, -1.382, 7.83], [-0.004, -12.642, 7.83], [-2.849, -7.098, 7.829], [-2.849, -1.468, 7.829], [-2.849, -12.728, 7.829], [-4.236, -11.251, 8.526], [-4.236, -5.621, 8.526], [-4.236, -16.881, 8.526], [-1.493, -11.239, 8.553], [-1.493, -5.609, 8.553], [-1.493, -16.869, 8.553], [-4.334, -8.477, 8.55], [-4.334, -2.847, 8.55], [-4.334, -14.107, 8.55], [-1.375, -8.467, 8.59], [-1.375, -2.837, 8.59], [-1.375, -14.097, 8.59], [0.0, -9.984, 9.42], [0.0, -4.354, 9.42], [0.0, -15.614, 9.42], [-2.862, -9.806, 9.421], [-2.862, -4.176, 9.421], [-2.862, -15.436, 9.421], [-1.428, -7.081, 10.277], [-1.429, -1.447, 10.283], [-1.428, -12.704, 10.275], [-4.294, -7.001, 10.254], [-4.295, -1.371, 10.26], [-4.295, -12.625, 10.254], [-5.643, -8.453, 11.096], [-5.646, -2.818, 11.109], [-5.643, -14.081, 11.094], [-2.793, -5.642, 11.166], [-2.794, -0.016, 11.182], [-2.792, -11.27, 11.166], [-2.937, -8.432, 11.174], [-2.935, -2.798, 11.184], [-2.937, -14.061, 11.167], [-0.07, -11.319, 11.145], [-0.069, -5.69, 11.144], [-0.069, -0.061, 11.152], [-4.303, -9.904, 11.912], [-4.307, -4.28, 11.908], [-4.308, -15.526, 11.904], [-1.417, -9.807, 11.908], [-1.412, -4.188, 11.905], [-1.413, -15.431, 11.903], [-2.861, -7.031, 12.768], [-2.862, -1.402, 12.804], [-2.863, -12.663, 12.765], [-0.006, -7.042, 14.145], [-0.002, -1.402, 14.194], [-0.003, -12.652, 14.164], [-1.41, -11.256, 13.506], [-1.412, -5.618, 13.506], [-1.395, -16.866, 13.516], [-4.323, -11.268, 13.517], [-4.318, -5.634, 13.517], [-4.336, -16.877, 13.521], [-1.408, -8.434, 13.508], [-1.385, -2.812, 13.505], [-1.406, -14.057, 13.499], [-4.313, -8.442, 13.504], [-4.333, -2.822, 13.503], [-4.316, -14.069, 13.496], [-2.866, -9.85, 14.198], [-2.862, -4.195, 14.17], [-2.864, -15.475, 14.166], [-0.002, -9.85, 14.288], [-0.002, -4.218, 14.29], [-0.002, -15.472, 14.278], [-4.217, -22.505, 16.326], [-4.313, -18.298, 16.081], [-4.218, -14.077, 16.323], [-4.304, -26.746, 16.064], [-7.25, -22.521, 16.335], [-7.144, -18.288, 16.084], [-7.241, -14.097, 16.315], [-7.152, -26.726, 16.061], [-5.726, -24.473, 16.081], [-5.743, -20.496, 16.165], [-5.718, -16.069, 16.153], [-5.74, -12.086, 16.116], [-2.878, -24.532, 15.945], [-2.858, -20.333, 16.029], [-2.876, -16.237, 16.028], [-2.854, -12.043, 15.985], [-4.298, -24.908, 18.12], [-4.278, -20.661, 18.183], [-4.296, -16.482, 18.154], [-4.278, -12.211, 18.18], [-7.164, -24.904, 18.121], [-7.182, -20.666, 18.192], [-7.161, -16.482, 18.149], [-7.183, -12.218, 18.182], [-5.728, -22.811, 18.254], [-5.73, -18.611, 18.159], [-5.73, -14.37, 18.254], [-5.733, -27.05, 18.141], [-2.872, -22.836, 18.339], [-2.866, -18.601, 18.179], [-2.865, -14.419, 18.317], [-2.864, -27.017, 18.148], [-4.299, -22.512, 20.267], [-4.299, -18.29, 20.267], [-4.299, -14.067, 20.267], [-4.299, -26.734, 20.267], [-7.161, -22.512, 20.267], [-7.161, -18.29, 20.267], [-7.161, -14.067, 20.267], [-7.161, -26.734, 20.267], [-5.73, -24.623, 20.267], [-5.73, -20.401, 20.267], [-5.73, -16.178, 20.267], [-5.73, -11.956, 20.267], [-2.868, -24.623, 20.267], [-2.868, -20.401, 20.267], [-2.868, -16.178, 20.267], [-2.868, -11.956, 20.267], [-4.299, -24.623, 22.322], [-4.299, -20.401, 22.322], [-4.299, -16.178, 22.322], [-4.299, -11.956, 22.322], [-7.161, -24.623, 22.322], [-7.161, -20.401, 22.322], [-7.161, -16.178, 22.322], [-7.161, -11.956, 22.322], [-5.73, -22.512, 22.322], [-5.73, -18.29, 22.322], [-5.73, -14.067, 22.322], [-5.73, -26.734, 22.322], [-2.868, -22.512, 22.322], [-2.868, -18.29, 22.322], [-2.868, -14.067, 22.322], [-2.868, -26.734, 22.322]]}, "structure_relaxed_by_DFT": {"cell_angstrom": [[-5.723, 0.0, 0.0], [0.0, -16.89, 0.0], [0.0, 0.0, 27.822]], "elements": ["N", "N", "N", "N", "N", "N", "Mo", "Mo", "Mo", "Mo", "Mo", "Mo", "Mo", "Mo", "Mo", "Mo", "Mo", "Mo", "N", "N", "N", "N", "N", "N", "N", "N", "N", "N", "N", "N", "Mo", "Mo", "Mo", "Mo", "Mo", "Mo", "Mo", "Mo", "Mo", "Mo", "Mo", "Mo", "N", "N", "N", "N", "N", "N", "N", "N", "N", "N", "N", "N", "Mo", "Mo", "Mo", "Mo", "Mo", "Mo", "Mo", "Mo", "Mo", "Mo", "Mo", "Mo", "N", "N", "N", "N", "N", "N", "N", "N", "N", "N", "N", "N", "Mo", "Mo", "Mo", "Mo", "Mo", "Mo", "Mo", "Mo", "Mo", "Mo", "Mo", "Mo", "N", "N", "N", "N", "N", "N", "Zn", "Zn", "Zn", "Zn", "Zn", "Zn", "Zn", "Zn", "Cu", "Cu", "Cu", "Cu", "Cu", "Cu", "Cu", "Cu", "Zn", "Zn", "Zn", "Zn", "Zn", "Zn", "Zn", "Zn", "Cu", "Cu", "Cu", "Cu", "Cu", "Cu", "Cu", "Cu", "Zn", "Zn", "Zn", "Zn", "Zn", "Zn", "Zn", "Zn", "Cu", "Cu", "Cu", "Cu", "Cu", "Cu", "Cu", "Cu", "Zn", "Zn", "Zn", "Zn", "Zn", "Zn", "Zn", "Zn", "Cu", "Cu", "Cu", "Cu", "Cu", "Cu", "Cu", "Cu"], "positions_angstrom": [[-4.288, -7.074, 5.59], [-4.288, -1.444, 5.59], [-4.288, -12.704, 5.59], [-1.424, -7.064, 5.5], [-1.424, -1.434, 5.5], [-1.424, -12.694, 5.5], [-2.812, -8.435, 6.243], [-2.812, -2.805, 6.243], [-2.812, -14.065, 6.243], [-0.028, -5.687, 6.238], [-0.028, -0.058, 6.238], [-0.028, -11.317, 6.238], [-0.038, -8.437, 6.262], [-0.038, -2.807, 6.262], [-0.038, -14.067, 6.262], [-2.816, -11.312, 6.24], [-2.816, -5.682, 6.24], [-2.816, -0.052, 6.24], [-1.422, -9.876, 5.604], [-1.422, -4.246, 5.604], [-1.422, -15.506, 5.604], [-4.288, -9.869, 6.772], [-4.288, -4.239, 6.772], [-4.288, -15.499, 6.772], [-0.004, -7.012, 7.83], [-0.004, -1.382, 7.83], [-0.004, -12.642, 7.83], [-2.849, -7.098, 7.829], [-2.849, -1.468, 7.829], [-2.849, -12.728, 7.829], [-4.236, -11.251, 8.526], [-4.236, -5.621, 8.526], [-4.236, -16.881, 8.526], [-1.493, -11.239, 8.553], [-1.493, -5.609, 8.553], [-1.493, -16.869, 8.553], [-4.334, -8.477, 8.55], [-4.334, -2.847, 8.55], [-4.334, -14.107, 8.55], [-1.375, -8.467, 8.59], [-1.375, -2.837, 8.59], [-1.375, -14.097, 8.59], [0.0, -9.984, 9.42], [0.0, -4.354, 9.42], [0.0, -15.614, 9.42], [-2.862, -9.806, 9.421], [-2.862, -4.176, 9.421], [-2.862, -15.436, 9.421], [-1.432, -7.057, 10.264], [-1.434, -1.423, 10.269], [-1.432, -12.681, 10.264], [-4.291, -7.031, 10.23], [-4.29, -1.397, 10.232], [-4.29, -12.654, 10.23], [-5.685, -8.47, 11.068], [-5.687, -2.841, 11.055], [-5.684, -14.095, 11.063], [-2.842, -5.656, 11.146], [-2.842, -0.03, 11.148], [-2.839, -11.282, 11.151], [-2.894, -8.446, 11.136], [-2.894, -2.809, 11.133], [-2.895, -14.074, 11.134], [-0.032, -11.317, 11.122], [-0.033, -5.69, 11.112], [-0.032, -0.054, 11.111], [-4.304, -9.878, 11.888], [-4.306, -4.249, 11.862], [-4.305, -15.508, 11.868], [-1.421, -9.849, 11.882], [-1.422, -4.219, 11.857], [-1.423, -15.478, 11.862], [-2.866, -7.038, 12.77], [-2.869, -1.405, 12.802], [-2.867, -12.666, 12.761], [-0.009, -7.05, 14.016], [-0.015, -1.41, 14.016], [-0.01, -12.651, 14.03], [-1.433, -11.26, 13.455], [-1.414, -5.625, 13.43], [-1.419, -16.868, 13.444], [-4.304, -11.266, 13.457], [-4.322, -5.633, 13.432], [-4.322, -16.873, 13.446], [-1.424, -8.439, 13.431], [-1.413, -2.832, 13.421], [-1.409, -14.07, 13.416], [-4.308, -8.434, 13.444], [-4.323, -2.825, 13.43], [-4.324, -14.063, 13.428], [-2.865, -9.832, 14.173], [-2.871, -4.199, 14.121], [-2.869, -15.474, 14.138], [-0.008, -9.853, 14.325], [-0.008, -4.221, 14.246], [-0.007, -15.478, 14.252], [-4.189, -22.531, 16.261], [-4.318, -18.333, 16.046], [-4.201, -14.16, 16.251], [-4.332, -26.786, 16.038], [-7.27, -22.535, 16.265], [-7.136, -18.332, 16.042], [-7.257, -14.16, 16.248], [-7.132, -26.783, 16.039], [-5.73, -24.445, 15.947], [-5.731, -20.512, 16.101], [-5.728, -16.154, 16.084], [-5.73, -12.198, 15.98], [-2.871, -24.605, 15.954], [-2.863, -20.355, 15.95], [-2.867, -16.304, 15.947], [-2.868, -12.076, 15.946], [-4.327, -24.873, 18.043], [-4.269, -20.61, 18.108], [-4.287, -16.412, 18.085], [-4.292, -12.153, 18.084], [-7.134, -24.873, 18.042], [-7.189, -20.612, 18.11], [-7.171, -16.412, 18.085], [-7.168, -12.152, 18.083], [-5.729, -22.746, 18.163], [-5.729, -18.542, 18.104], [-5.73, -14.291, 18.167], [-5.73, -26.997, 18.144], [-2.87, -22.814, 18.278], [-2.866, -18.53, 18.121], [-2.867, -14.312, 18.264], [-2.87, -26.959, 18.077], [-4.299, -22.491, 20.187], [-4.299, -18.268, 20.187], [-4.299, -14.046, 20.187], [-4.299, -26.713, 20.187], [-7.161, -22.491, 20.187], [-7.161, -18.268, 20.187], [-7.161, -14.046, 20.187], [-7.161, -26.713, 20.187], [-5.73, -24.602, 20.187], [-5.73, -20.379, 20.187], [-5.73, -16.157, 20.187], [-5.73, -11.935, 20.187], [-2.868, -24.602, 20.187], [-2.868, -20.379, 20.187], [-2.868, -16.157, 20.187], [-2.868, -11.935, 20.187], [-4.299, -24.602, 22.242], [-4.299, -20.379, 22.242], [-4.299, -16.157, 22.242], [-4.299, -11.935, 22.242], [-7.161, -24.602, 22.242], [-7.161, -20.379, 22.242], [-7.161, -16.157, 22.242], [-7.161, -11.935, 22.242], [-5.73, -22.491, 22.242], [-5.73, -18.268, 22.242], [-5.73, -14.046, 22.242], [-5.73, -26.713, 22.242], [-2.868, -22.491, 22.242], [-2.868, -18.268, 22.242], [-2.868, -14.046, 22.242], [-2.868, -26.713, 22.242]]}, "run_times": ["search of a film's placings with PET-MAD (160 atoms): 104 s on 16 vCPUs (Intel Xeon).", "r²SCAN+rVV10 relaxation of a slab, 5 runs (64 to 160 atoms): 63 to 1,171 s each on 16 vCPUs (AMD EPYC, Intel Xeon)."]}